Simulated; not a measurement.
{"series": "Ions by the loss of X from Al(SiH3)X2, in the gas", "what_changes": "the ligand X", "about": "These values are gathered from the members' own records, and the series may have further members that aren't given here. A pair of members is compared in the methods that have both. The methods disagree on it if two put it in opposite orders, each by more than any stated margin, and it's otherwise too close to tell if one is within that margin. Signs are counted likewise. A percentage is null where the mean size is within the margin. Agreement between methods doesn't show that they're right.", "quantities": [{"quantity": "the threshold at 0 K of dissociative attachment, with the electron on what is lost, in eV", "methods_and_checks": ["A threshold is the least energy that an electron has to bring for the parts at rest, with no barrier or resonance calculated, and a negative one means that the step gives out energy. Single points in PySCF, in a triple-zeta basis with diffuse functions (quadruple zeta for CCSD(T)), on ωB97X-D3(BJ) structures, with a shared spin–orbit shift and, unless the value is vertical, zero-point energy. A member may never have been made. Each ion has the lowest form that any start reached. Other isomers weren't searched for, and may lie lower. Thresholds of attachment aren't checked against measurements."], "members": [{"member": "e⁻ + AlH2(SiH3) → AlH(SiH3) + H⁻ (X = H)", "ωB97M-V": 2.78, "PBE0-D3(BJ)": 2.7, "r²SCAN-D4": 2.65, "B2GP-PLYP-D3(BJ)": 2.9, "CCSD(T)": 2.79}, {"member": "e⁻ + AlMe2(SiH3) → AlMe(SiH3) + CH3⁻ (X = Me)", "ωB97M-V": 3.48, "PBE0-D3(BJ)": 3.37, "r²SCAN-D4": 3.3, "B2GP-PLYP-D3(BJ)": 3.41, "CCSD(T)": 3.4}, {"member": "e⁻ + Al(SiH3)Cl2 → Al(SiH3)Cl + Cl⁻ (X = Cl)", "ωB97M-V": 1.45, "PBE0-D3(BJ)": 1.34, "r²SCAN-D4": 1.35, "B2GP-PLYP-D3(BJ)": 1.42, "CCSD(T)": 1.49}], "agreement": {"margin": 0.05, "all methods": {"on_each_member's_sign": {"agree": 3, "disagree": 0}, "on_each_pair's_order": {"agree": 3, "disagree": 0}}, "PBE0-D3(BJ) against ωB97M-V": {"on_each_member's_sign": {"agree": 3, "disagree": 0}, "on_each_pair's_order": {"agree": 3, "disagree": 0}, "mean_difference": -0.1, "mean_absolute_difference_as_percent_of_the_mean_size": 3.9, "mean_absolute_difference_in_changes_between_members_as_percent_of_their_mean_size": 1.5}, "r²SCAN-D4 against ωB97M-V": {"on_each_member's_sign": {"agree": 3, "disagree": 0}, "on_each_pair's_order": {"agree": 3, "disagree": 0}, "mean_difference": -0.137, "mean_absolute_difference_as_percent_of_the_mean_size": 5.3, "mean_absolute_difference_in_changes_between_members_as_percent_of_their_mean_size": 3.9}, "B2GP-PLYP-D3(BJ) against ωB97M-V": {"on_each_member's_sign": {"agree": 3, "disagree": 0}, "on_each_pair's_order": {"agree": 3, "disagree": 0}, "mean_difference": 0.00667, "mean_absolute_difference_as_percent_of_the_mean_size": 2.9, "mean_absolute_difference_in_changes_between_members_as_percent_of_their_mean_size": 9.4}, "CCSD(T) against ωB97M-V": {"on_each_member's_sign": {"agree": 3, "disagree": 0}, "on_each_pair's_order": {"agree": 3, "disagree": 0}, "mean_difference": -0.01, "mean_absolute_difference_as_percent_of_the_mean_size": 1.7, "mean_absolute_difference_in_changes_between_members_as_percent_of_their_mean_size": 5.9}}}, {"quantity": "the threshold at 0 K of dissociative ionisation, in eV", "methods_and_checks": ["A threshold is the least energy that an electron has to bring for the parts at rest, with no barrier or resonance calculated, and a negative one means that the step gives out energy. Single points in PySCF, in a triple-zeta basis with diffuse functions (quadruple zeta for CCSD(T)), on ωB97X-D3(BJ) structures, with a shared spin–orbit shift and, unless the value is vertical, zero-point energy. A member may never have been made. Each ion has the lowest form that any start reached. Other isomers weren't searched for, and may lie lower. The check that follows covers only the members that are marked as within it. On 16 measured thresholds of dissociative ionisation (of halomethanes, three hydrides and three carbonyls), ωB97M-V is off by a mean of 0.25 eV (2.1%), which passes the limit of 3% that was set beforehand, as do its trends."], "members": [{"member": "e⁻ + AlH2(SiH3) → AlH(SiH3)⁺ + H + 2 e⁻ (X = H)", "ωB97M-V": 10.02, "PBE0-D3(BJ)": 10.0, "r²SCAN-D4": 10.12, "B2GP-PLYP-D3(BJ)": 9.96, "CCSD(T)": 10.12}, {"member": "e⁻ + AlMe2(SiH3) → AlMe(SiH3)⁺ + CH3 + 2 e⁻ (X = Me)", "ωB97M-V": 9.59, "PBE0-D3(BJ)": 9.57, "r²SCAN-D4": 9.51, "B2GP-PLYP-D3(BJ)": 9.5, "CCSD(T)": 9.66}, {"member": "e⁻ + Al(SiH3)Cl2 → Al(SiH3)Cl⁺ + Cl + 2 e⁻ (X = Cl)", "ωB97M-V": 11.71, "PBE0-D3(BJ)": 11.75, "r²SCAN-D4": 11.86, "B2GP-PLYP-D3(BJ)": 11.67, "CCSD(T)": 11.8}], "agreement": {"margin": 0.05, "all methods": {"on_each_member's_sign": {"agree": 3, "disagree": 0}, "on_each_pair's_order": {"agree": 3, "disagree": 0}}, "PBE0-D3(BJ) against ωB97M-V": {"on_each_member's_sign": {"agree": 3, "disagree": 0}, "on_each_pair's_order": {"agree": 3, "disagree": 0}, "mean_difference": 0.0, "mean_absolute_difference_as_percent_of_the_mean_size": 0.3, "mean_absolute_difference_in_changes_between_members_as_percent_of_their_mean_size": 2.8}, "r²SCAN-D4 against ωB97M-V": {"on_each_member's_sign": {"agree": 3, "disagree": 0}, "on_each_pair's_order": {"agree": 3, "disagree": 0}, "mean_difference": 0.0567, "mean_absolute_difference_as_percent_of_the_mean_size": 1.1, "mean_absolute_difference_in_changes_between_members_as_percent_of_their_mean_size": 10.8}, "B2GP-PLYP-D3(BJ) against ωB97M-V": {"on_each_member's_sign": {"agree": 3, "disagree": 0}, "on_each_pair's_order": {"agree": 3, "disagree": 0}, "mean_difference": -0.0633, "mean_absolute_difference_as_percent_of_the_mean_size": 0.6, "mean_absolute_difference_in_changes_between_members_as_percent_of_their_mean_size": 2.4}, "CCSD(T) against ωB97M-V": {"on_each_member's_sign": {"agree": 3, "disagree": 0}, "on_each_pair's_order": {"agree": 3, "disagree": 0}, "mean_difference": 0.0867, "mean_absolute_difference_as_percent_of_the_mean_size": 0.8, "mean_absolute_difference_in_changes_between_members_as_percent_of_their_mean_size": 1.4}}}, {"quantity": "the threshold at 0 K of dissociative attachment, with the electron on what remains, in eV", "methods_and_checks": ["A threshold is the least energy that an electron has to bring for the parts at rest, with no barrier or resonance calculated, and a negative one means that the step gives out energy. Single points in PySCF, in a triple-zeta basis with diffuse functions (quadruple zeta for CCSD(T)), on ωB97X-D3(BJ) structures, with a shared spin–orbit shift and, unless the value is vertical, zero-point energy. A member may never have been made. Each ion has the lowest form that any start reached. Other isomers weren't searched for, and may lie lower. Thresholds of attachment aren't checked against measurements."], "members": [{"member": "e⁻ + AlH2(SiH3) → AlH(SiH3)⁻ + H (X = H)", "ωB97M-V": 1.98, "PBE0-D3(BJ)": 1.87, "r²SCAN-D4": 1.96, "B2GP-PLYP-D3(BJ)": 2.05, "CCSD(T)": 1.97}, {"member": "e⁻ + AlMe2(SiH3) → AlMe(SiH3)⁻ + CH3 (X = Me)", "ωB97M-V": 2.11, "PBE0-D3(BJ)": 2.05, "r²SCAN-D4": 1.98, "B2GP-PLYP-D3(BJ)": 2.11, "CCSD(T)": 2.03}, {"member": "e⁻ + Al(SiH3)Cl2 → Al(SiH3)Cl⁻ + Cl (X = Cl)", "ωB97M-V": 3.08, "PBE0-D3(BJ)": 3.08, "r²SCAN-D4": 3.23, "B2GP-PLYP-D3(BJ)": 3.16, "CCSD(T)": 3.09}], "agreement": {"margin": 0.05, "all methods": {"on_each_member's_sign": {"agree": 3, "disagree": 0}, "on_each_pair's_order": {"agree": 2, "disagree": 0, "too_close_to_tell": 1}}, "PBE0-D3(BJ) against ωB97M-V": {"on_each_member's_sign": {"agree": 3, "disagree": 0}, "on_each_pair's_order": {"agree": 3, "disagree": 0}, "mean_difference": -0.0567, "mean_absolute_difference_as_percent_of_the_mean_size": 2.4, "mean_absolute_difference_in_changes_between_members_as_percent_of_their_mean_size": 10.0}, "r²SCAN-D4 against ωB97M-V": {"on_each_member's_sign": {"agree": 3, "disagree": 0}, "on_each_pair's_order": {"agree": 2, "disagree": 0, "too_close_to_tell": 1}, "mean_difference": 0.0, "mean_absolute_difference_as_percent_of_the_mean_size": 4.2, "mean_absolute_difference_in_changes_between_members_as_percent_of_their_mean_size": 25.5}, "B2GP-PLYP-D3(BJ) against ωB97M-V": {"on_each_member's_sign": {"agree": 3, "disagree": 0}, "on_each_pair's_order": {"agree": 3, "disagree": 0}, "mean_difference": 0.05, "mean_absolute_difference_as_percent_of_the_mean_size": 2.1, "mean_absolute_difference_in_changes_between_members_as_percent_of_their_mean_size": 7.3}, "CCSD(T) against ωB97M-V": {"on_each_member's_sign": {"agree": 3, "disagree": 0}, "on_each_pair's_order": {"agree": 3, "disagree": 0}, "mean_difference": -0.0267, "mean_absolute_difference_as_percent_of_the_mean_size": 1.4, "mean_absolute_difference_in_changes_between_members_as_percent_of_their_mean_size": 8.2}}}]}